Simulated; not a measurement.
{"formula": "Mg4(CN2)N2", "space_group": "Pnma", "property": "electric field gradients and quadrupole couplings", "method": {"name": "r²SCAN", "program": "dft", "known_error": "In our tests on 74 crystals, 83 quadrupole couplings of various elements lay typically 10% from the measured ones, and within 25% four times in five, though small ones can be far off."}, "notes": ["The gradients are for atoms at rest. Vzz is the tensor's principal value of largest size. A coupling is the size of eQVzz/h, for the isotope's tabulated quadrupole moment Q (Stone, IAEA, INDC(NDS)-0833, 2021). A site's number counts its element's sites in the structure's order.", "The remaining notes are on the crystal's structure and ground state.", "The gap in r²SCAN is typically 20 to 30% too narrow, by our tests."], "caution": "Some of these results are doubtful; see the notes after them.", "structure": {"cell": {"a": 10.144, "b": 3.172, "c": 12.455}, "sites": [["Mg", "4c", 0.1062, 0.25, 0.0495], ["Mg", "4c", 0.1451, 0.25, 0.6376], ["Mg", "4c", 0.3641, 0.25, 0.3405], ["Mg", "4c", 0.3834, 0.25, 0.7377], ["C", "4c", 0.1186, 0.25, 0.4255], ["N", "4c", 0.0181, 0.25, 0.3697], ["N", "4c", 0.0193, 0.25, 0.8871], ["N", "4c", 0.2216, 0.25, 0.4768], ["N", "4c", 0.2438, 0.25, 0.2022]], "relaxed_in": "r²SCAN", "starting_structure": "a calculated one from the Alexandria database"}, "values": {"sites": {"Mg1": {"Vzz_1e21_V_per_m2": -1.23, "asymmetry": 0.54, "isotope": "25Mg", "quadrupole_coupling_size_MHz": 5.9, "highest_NQR_line_MHz": 1.68}, "Mg2": {"Vzz_1e21_V_per_m2": 2.19, "asymmetry": 0.77, "isotope": "25Mg", "quadrupole_coupling_size_MHz": 10.6, "highest_NQR_line_MHz": 2.9}, "Mg3": {"Vzz_1e21_V_per_m2": 3.35, "asymmetry": 0.47, "isotope": "25Mg", "quadrupole_coupling_size_MHz": 16.1, "highest_NQR_line_MHz": 4.65}, "Mg4": {"Vzz_1e21_V_per_m2": 2.69, "asymmetry": 0.1, "isotope": "25Mg", "quadrupole_coupling_size_MHz": 12.9, "highest_NQR_line_MHz": 3.87}, "C": {"Vzz_1e21_V_per_m2": -4.14, "asymmetry": 0.09}, "N1": {"Vzz_1e21_V_per_m2": 1.73, "asymmetry": 0.02, "Vzz_axis": "towards a neighbouring C", "isotope": "14N", "quadrupole_coupling_size_MHz": 0.855, "highest_NQR_line_MHz": 0.645}, "N2": {"Vzz_1e21_V_per_m2": -2.12, "asymmetry": 0.81, "Vzz_axis": "along b", "isotope": "14N", "quadrupole_coupling_size_MHz": 1.05, "highest_NQR_line_MHz": 0.996}, "N3": {"Vzz_1e21_V_per_m2": 1.62, "asymmetry": 0.42, "Vzz_axis": "at 12° to its shortest bond (to C)", "isotope": "14N", "quadrupole_coupling_size_MHz": 0.801, "highest_NQR_line_MHz": 0.686}, "N4": {"Vzz_1e21_V_per_m2": 2.05, "asymmetry": 0.49, "Vzz_axis": "at 88° to its shortest bond (to Mg)", "isotope": "14N", "quadrupole_coupling_size_MHz": 1.01, "highest_NQR_line_MHz": 0.884}}}, "ground_state": {"method": "r²SCAN", "program": "dft", "energy_above_hull_meV_per_atom": 77, "magnetic_order": "none"}, "notes_on_the_results": {"notes": ["By Löwdin's projections, N1's p orbital along the axis of Vzz holds 1.38 electrons, and the two across it 1.49 each on average; N2's p orbital along the axis of Vzz holds 1.74 electrons, and the two across it 1.69 each on average; N4's p orbital along the axis of Vzz holds 1.67 electrons, and the two across it 1.72 each on average. These counts move charge from anions to cations, so they compare only between sites with like neighbours, and to about 0.03 electron. In our tests an imbalance of under 0.2 electron followed the gradient poorly.", "Where the asymmetry is near 1, Vzz's sign and axis say little."]}, "run_times": {"this_property": ["r²SCAN single point with electric field gradients (36 atoms, 108 k-points): 10 s on 16 vCPUs (AMD EPYC).", "r²SCAN single point (36 atoms, 108 k-points): 14 s on 16 vCPUs (AMD EPYC).", "Together these used 6.4 vCPU-minutes."]}}